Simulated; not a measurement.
{"step": "Al(CH3)3F* → Al(CH3)3* + F*", "face": "Mo(321)", "about": "Part of a network of reactions for the thermal atomic layer deposition of Mo on itself. The slab was cut from the crystal at rev-vdW-DF2's lattice (a = 3.149 Å), and is 8.2 Å thick, with its lowest 45% of atoms held. It has narrow (110) terraces, between close-packed steps. In rev-vdW-DF2's tests of this slab with Cl, CO and an adatom, a finer k-mesh than the energies' moved an energy of adsorption by up to 0.02 eV (0.9%), a wider cell (where the site was the same) by 0.010 eV (0.5%), and more held layers by 0.007 eV (0.4%), where the percentages are of those energies' mean size.", "method": "Plane-wave PAW DFT in our DFT code. rev-vdW-DF2 made the structures and vibrations, from starts that learned potentials proposed, and r²SCAN+rVV10, optB88-vdW and RPBE are single points on those structures. optB88-vdW is close kin to rev-vdW-DF2, so their agreement shows little, and RPBE has no dispersion, so it binds large fragments too weakly. A star marks what is adsorbed. Each fragment is alone in its cell on a clean face, where a film that grows is crowded and rough. Energies are electronic, with no zero-point energy unless they say so. The slab is Mo66, with its lowest 30 atoms held, in a cell of 1.11 nm² by 27.5 Å, with a dipole correction. Its k-mesh is 2×2 shifted for structures and 3×3 for energies, which are extrapolated from a Gaussian smearing of 0.2 eV. Each energy had a search for lower electronic states. rev-vdW-DF2's also tested for a magnet, and the other methods have spin only where it found one. Wavenumbers are with the slab held still, so by the reduced mass the stretch of a bond to one of its atoms is too low, by up to about half where that atom is much the lighter. Reactants and products are each at their lowest found, and apart, from runs that aren't among those timed here. For a metal complex that any cycle doses, a whole silane, H2, O2, O3 and N2O, that is only among the forms in which it lands from the gas. Atoms count as bonded within 1.22 times the sum of their covalent radii plus 0.1 Å, and hollows of different stacking aren't told apart.", "search": "The learned potential PET-MAD began 18 scans and 40 guesses with the bonds half made, and refined the lowest, which it also tried at 24 other places. Another learned potential climbed from 32 copies of the lowest tops. DFT tried 2 of the lowest paths, and a lower one may exist. Moves between sites and conformers are taken to be faster than the step. One calculator jumped between all these structures, which is the likely cause of any warning on its trajectory's energy.", "known_errors": ["Against 15 barriers of small molecules on Ru, Rh, Ir and NiAl, derived from measurements (three are those of functionals that match molecular beams, one of them RPBE), the mean absolute error was 0.41 eV (46% of the mean size) in rev-vdW-DF2, 0.50 (55%) in r²SCAN+rVV10, 0.35 (39%) in optB88-vdW and 0.16 (18%) in RPBE. On average rev-vdW-DF2 put the 7 from the gas 0.56 eV (77%) too low, the 5 splittings on the surface 0.29 eV (31%) too low and the 3 recombinations 0.28 eV (22%) too high. In rev-vdW-DF2, 29 differences between them of over 0.2 eV (0.87 on average) were 58% off, and 86% had the right sign. So rev-vdW-DF2 missed our pass mark (0.2 eV and 25%, with differences under 50% off and 85% right in sign). RPBE met it. Trends between faces are barely tested. No measured case had a halogen, a precursor or a large ligand, or was on Mo or a silicide.", "In all 26 whole reactions that were checked against tabulated enthalpies (of metal halides, carbonyls and RuO₄), all four methods put the way from the gaseous precursor to the film too far uphill, by a mean 1.6 to 1.9 eV a molecule (47% to 57% of the mean size). Their spread doesn't show this error, and how it's shared among the steps is unknown.", "A random 162 steps were searched again on PET-MAD alone, about three times as hard and from another seed. In rev-vdW-DF2 its top was over 0.1 eV lower (about 14% of a typical barrier) in 24, and that much higher in 11. Only 10 of the lower ones were converged saddles that lead to the products, and those were at most 0.5 eV lower.", "As a test of the program alone, VASP made r²SCAN+rVV10 single points on the same structures for 1099 steps of smaller fragments without spin. Its barriers differed from our DFT code's by a mean 0.004 eV (0.6% of their mean size), and by at most 0.03."], "outcome": "On the lowest proposed path DFT couldn't converge this step's saddle, so the barrier is only an estimate, which may be too high or too low. The top is no stationary point: DFT relaxed it with its reacting coordinates held where PET-MAD's path was highest, and with springs on any other bond within the adsorbate that was about to part. ", "reaction_energy_eV": {"rev-vdW-DF2": -0.79, "r²SCAN+rVV10": -0.94, "optB88-vdW": -0.77, "RPBE": -0.88, "range": "0.17 eV, 20% of their mean size (0.17 eV without RPBE)", "signs": "agree"}, "in_rev-vdW-DF2": {"apart": {"Al(CH3)3F*": "Al to 3 Mo; C to 2 Mo; H to 1 Mo; C to 1 Mo; F to 1 Mo", "Al(CH3)3*": "Al to 4 Mo; C to 1 Mo (×2)", "F*": "F to 2 Mo"}, "at_the_top": {"bonds_to_the_slab_Å": {"Al1–Mo(s)": [2.75, 2.75, 2.85], "C2–Mo(s)": [2.26], "C10–Mo(s)": [2.39], "H12–Mo(s)": [2.15], "F14–Mo(s)": [2.16, 2.37]}, "own_bonds_Å": {"Al1–C2": 2.29, "Al1–C6": 1.96, "Al1–C10": 2.11, "Al1–F14": 2.24}, "bader_charge_e": -0.83, "bader_charges_e": {"Al1": 1.93, "C2": -0.62, "C6": -0.69, "C10": -0.69, "F14": -0.79}, "work_function_eV": {"clean": 4.45, "with_it": 4.22}, "d_band_centre_of_the_bonded_atoms_when_clean_eV": -0.18, "largest_move_of_a_slab_atom_Å": 0.13, "structure_Å": "Al1 0.00 0.00 1.91; C2 2.25 0.06 2.37; H3 3.00 0.86 2.21; H4 2.77 -0.88 2.62; H5 1.74 0.35 3.31; C6 -0.66 -1.26 3.27; H7 -1.51 -1.81 2.85; H8 0.11 -1.99 3.57; H9 -1.01 -0.73 4.17; C10 -0.29 2.03 2.40; H11 -1.33 2.05 2.77; H12 -0.13 3.04 1.92; H13 0.40 2.08 3.26; F14 -2.06 0.12 1.05; Mo(s) -0.98 -0.45 -0.73; Mo(s) 0.12 2.02 0.04; Mo(s) 2.07 0.05 0.11; Mo(s) -2.92 1.47 -0.69"}}, "notes_on_the_results": {"doubts": ["Al(CH3)3F* is 0.19 eV higher in rev-vdW-DF2 in the lowest pose found with no bond past the usual limit."]}, "run_times": ["a search for a fragment's poses with the learned potential PET-MAD (80 atoms): 530 s on 16 vCPUs (AMD EPYC).", "a search for a step's saddles with the learned potential PET-MAD (80 atoms): 1,790 s on 16 vCPUs (AMD EPYC).", "rev-vdW-DF2 search for a saddle and its ends in our DFT code, with the learned potential PET-MAD choosing the steps (80 atoms): 5,857 s on 16 vCPUs (Intel Xeon).", "rev-vdW-DF2 relaxation of a slab in our DFT code (66 atoms): 29 s on 16 vCPUs (AMD EPYC).", "rev-vdW-DF2 single point on a slab in our DFT code, with a search for lower electronic states, 3 runs (66 to 80 atoms): 27 to 584 s each on 16 vCPUs (AMD EPYC, Intel Xeon).", "r²SCAN+rVV10 single point on a slab in our DFT code, with a search for lower electronic states, 2 runs (66 to 80 atoms): 185 to 230 s each on 16 vCPUs (AMD EPYC).", "optB88-vdW single point on a slab in our DFT code, with a search for lower electronic states, 2 runs (66 to 80 atoms): 40 to 78 s each on 16 vCPUs (AMD EPYC, Intel Xeon).", "RPBE single point on a slab in our DFT code, with a search for lower electronic states, 2 runs (66 to 80 atoms): 35 to 182 s each on 16 vCPUs (AMD EPYC, Intel Xeon).", "searches for saddles and their ends with a learned potential, and not DFT (80 atoms): 32 s on one shared H100.", "rev-vdW-DF2 force constants of an adsorbate by finite differences in our DFT code, 3 runs (80 atoms): 525 to 2,088 s each on 16 vCPUs (AMD EPYC, Intel Xeon)."]}